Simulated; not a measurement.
{"formula": "MgZrSn", "space_group": "Pnma", "property": "optical response and colour of a metal", "method": {"name": "r²SCAN", "program": "dft", "known_error": "In our tests on 21 metals, its reflectance near 633 nm missed the measured one by 4 percentage points in the median, but by 19 to 28 in copper, TiN and AuAl₂, and in an earlier test by 38 in VN."}, "notes": ["The spectrum is that of independent particles, without local fields or spin–orbit coupling. The free electrons' damping isn't calculated, but taken as 0.1 eV. The transitions between bands are smeared by 0.1 eV, and their lifetimes, which would smooth peaks and dips, are left out.", "A reflectance is a flat surface's at normal incidence, and the colour is that of its mirror reflection in daylight. They and ε are means over polarisations. The film is free-standing and has that mean ε, and the sunlight is AM1.5G. The sphere is far smaller than the wavelength, and a value for a range is a mean over photon energy. The dip is the lowest clear local minimum from 390 to 750 nm, and its place is only rough.", "The lowest plasmon is taken as the first energy at which ε₁ rises through zero with an ε₂ under 2, or under 5 if that zero is sharp. The strongest peak of energy loss can lie far higher. Over 8 eV ε₁ often grazes zero, so the plasmon can be many eV wide, and another zero could have counted. Its energy hasn't been tested against measurement."], "structure": {"cell": {"a": 7.217, "b": 4.163, "c": 8.803}, "sites": [["Mg", "4c", 0.1483, 0.25, 0.0608], ["Zr", "4c", 0.034, 0.25, 0.6605], ["Sn", "4c", 0.261, 0.25, 0.3606]], "relaxed_in": "r²SCAN", "starting_structure": "a calculated one from the Alexandria database"}, "values": {"unscreened_plasma_energy_of_free_electrons_eV": 2.37, "least_unscreened_plasma_energy_over_polarisations_eV": 2.07, "polarisation_of_plasmon_and_onset": "along c", "lowest_plasmon_eV": 14.52, "interband_onset_eV": null, "reflectance_percent": {"450 nm": 51, "550 nm": 47, "633 nm": 48, "650 nm": 48}, "permittivity_at_633_nm": {"ε1": 4.8, "ε2": 18}, "dip_in_reflectance": {"wavelength_nm": 550, "reflectance_percent": 47}, "interband_ε2": {"0.5 eV": 47, "0.75 eV": 31, "1 eV": 28, "1.25 eV": 27, "1.5 eV": 23, "2 eV": 17, "3 eV": 17, "5 eV": 13}, "colour_CIELAB": {"L*": 75, "a*": 2, "b*": -4, "C*": 4}, "sunlight_absorbed_by_an_opaque_piece_percent": 48, "daylight_through_a_10_nm_film_percent": 25, "width_of_hyperbolic_range_eV": 0.0, "absorption_of_a_small_sphere_in_water_um2_per_um3": {"400 to 700 nm": 13, "700 to 1350 nm": 5.2}, "mean_interband_ε2_from_800_to_2500_nm": 30}, "ground_state": {"method": "r²SCAN", "program": "dft", "energy_above_hull_meV_per_atom": 67, "magnetic_order": "none"}, "notes_on_the_results": {"notes": ["The free electrons' plasma energy is 2.37 eV (2.1 along a, 2.4 along b and 2.6 along c). The plasmon is given for light polarised along c, where the crystal conducts best. That polarisation's ε₁ first rises through zero at 0.67 eV, but with an ε₂ of 35 that is too damped to count as a plasmon. The lowest zero that is sharp, or has little loss, is the plasmon at 14.52 eV.", "Up to 8 eV, the mean ε₂ of the transitions between bands has a local peak of 13 at 4.8 eV. For light polarised along c, the ε₂ of the transitions between bands is already over 1 at 0.3 eV, the lowest energy that is looked at, so no onset is given. A clear window, in which it stays under 1 just above the plasmon, is looked for only where the plasmon lies under 5 eV.", "At 633 nm, depending on the polarisation, it reflects 46% along a, 46% along b and 50% along c, a contrast of 4 points.", "The absorption of a small sphere of it in water has no strong, clear peak between 0.5 and 5 eV, but rises to 42 μm² per μm³ by 5 eV. The sphere's plasmon needs ε₁ near −3.5 and a small ε₂.", "From 2.65 eV to 3.11 eV, ε₁ is negative for one polarisation and positive for another, and that is the widest of several such stretches. But to count as hyperbolic it has to be larger in size than ε₂ in both, and no such range is 0.05 eV wide. Within that stretch it comes nearest at 2.85 eV, where ε is 1.2 + 19i along a, 4.3 + 16i along b and −5.1 + 19i along c."]}, "run_times": {"this_property": ["r²SCAN single point with independent-particle optics (12 atoms, 240 k-points, 120-point k-mesh for the optics, 169 bands, k·p interpolation between the k-points): 4.7 min on 4 vCPUs (Intel Xeon)."]}}